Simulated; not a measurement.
{"formula": "Ba2Hg3Sn", "space_group": "Cm", "property": "plasma frequency and Fermi velocity", "method": {"name": "r²SCAN", "program": "The DFT code and BoltzTraP2 26.3.1", "known_error": "In our tests on 28 metals, its plasma frequencies missed the measured ones by 13% in the median and were mostly too high, most of all in the magnets Fe and FeSn, at 1.7 and 2.6 times the measured."}, "notes": ["BoltzTraP2 interpolated the bands from 323 irreducible k-points. The sums over the Fermi surface are at 300 K, without spin–orbit coupling. The plasma frequency is Drude's, unscreened. All electrons are taken to have one mean free path λ, which isn't calculated. Correlations that make electrons heavier are left out."], "values": {"plasma_frequency_eV": 2.41, "rms_fermi_velocity_1e5_m_per_s": 4.0, "resistivity_times_mean_free_path_1e-16_ohm_m2": 36.4, "lowest_plasma_frequency_eV": 1.8, "highest_plasma_frequency_eV": 2.93, "resistivity_times_mean_free_path_along_best_axis_1e-16_ohm_m2": 28.2, "resistivity_times_mean_free_path_along_worst_axis_1e-16_ohm_m2": 62.8}, "structure": {"cell": {"a": 12.161, "b": 5.145, "c": 8.323, "beta": 132.63}, "sites": [["Ba", "2a", 0, 0, 0], ["Ba", "2a", 0.0603, 0, 0.5721], ["Hg", "2a", 0.3571, 0, 0.5609], ["Hg", "2a", 0.6939, 0, 0.4142], ["Hg", "2a", 0.692, 0, 0.9795], ["Sn", "2a", 0.368, 0, 0.1724]], "relaxed_in": "r²SCAN", "starting_structure": "a calculated one from the Alexandria database"}, "ground_state": {"method": "r²SCAN", "program": "dft", "energy_above_hull_meV_per_atom": 0, "magnetic_order": "none"}, "notes_on_the_results": {"notes": ["The plasma frequency is 2.93 eV along b, 2.36 at 17° from c and 1.80 at 17° from the normal to the bc plane, with a root mean square of 2.41. On their own k-mesh, these sums have 0.44 states per eV and atom at the Fermi level.", "The resistivity times λ is 28.2 × 10⁻¹⁶ Ω m² along b, 32.2 at 13° from c and 62.8 at 13° from the normal to the bc plane, with a harmonic mean of 36.4."]}, "run_times": {"this_property": ["r²SCAN single point with band energies, 3 runs (6 atoms, 256 k-points): from 16 s (bands at 323 k-points) to 19 s (bands at 112 k-points) on 16 vCPUs (Intel Xeon), summing to 53 s.", "BoltzTraP2, band interpolation and Boltzmann transport, 2 runs (6 atoms, 4 bands): 4 s (112 irreducible k-points) and 4 s (323 irreducible k-points) on 4 vCPUs (AMD EPYC).", "Together these used 15 vCPU-minutes."]}}